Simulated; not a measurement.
{"formula": "AuInGa3", "space_group": "P2_1/m", "property": "plasma frequency and Fermi velocity", "method": {"name": "r²SCAN", "program": "The DFT code and BoltzTraP2 26.3.1", "known_error": "In our tests on 28 metals, its plasma frequencies missed the measured ones by 13% in the median and were mostly too high, most of all in the magnets Fe and FeSn, at 1.7 and 2.6 times the measured."}, "notes": ["BoltzTraP2 interpolated the bands from 5611 irreducible k-points. The sums over the Fermi surface are at 300 K, without spin–orbit coupling. The plasma frequency is Drude's, unscreened. All electrons are taken to have one mean free path λ, which isn't calculated. Correlations that make electrons heavier are left out."], "structure": {"cell": {"a": 6.848, "b": 4.411, "c": 6.745, "beta": 90.33}, "sites": [["Au", "2e", 0.2479, 0.25, 0.1158], ["In", "2e", 0.6254, 0.25, 0.3878], ["Ga", "2e", 0.1128, 0.25, 0.4796], ["Ga", "2e", 0.5315, 0.25, 0.8524], ["Ga", "2e", 0.9659, 0.25, 0.8488]], "relaxed_in": "r²SCAN", "starting_structure": "a calculated one from the Alexandria database"}, "values": {"plasma_frequency_eV": 6.37, "rms_fermi_velocity_1e5_m_per_s": 9.55, "resistivity_times_mean_free_path_1e-16_ohm_m2": 12.3, "lowest_plasma_frequency_eV": 5.53, "highest_plasma_frequency_eV": 7.32, "resistivity_times_mean_free_path_along_best_axis_1e-16_ohm_m2": 9.83, "resistivity_times_mean_free_path_along_worst_axis_1e-16_ohm_m2": 15.1}, "ground_state": {"method": "r²SCAN", "program": "dft", "energy_above_hull_meV_per_atom": 114, "magnetic_order": "none"}, "notes_on_the_results": {"notes": ["The plasma frequency is 7.32 eV along b, 6.14 at 20° from [101] and 5.53 at 21° from [10−1], with a root mean square of 6.37. On their own k-mesh, these sums have 0.35 states per eV and atom at the Fermi level.", "The resistivity times λ is 9.83 × 10⁻¹⁶ Ω m² along b, 13.3 at 16° from [101] and 15.1 at 17° from [10−1], with a harmonic mean of 12.3."]}, "run_times": {"this_property": ["r²SCAN single point with band energies, 13 runs (10 atoms, 216 k-points): from 11 s (bands at 104 k-points) to 41 s (bands at 1,403 k-points) on 16 vCPUs (AMD EPYC), summing to 6.2 min.", "BoltzTraP2, band interpolation and Boltzmann transport, 4 runs (10 atoms, 6 bands): from 9 s (275 irreducible k-points) to 26 s (2,013 irreducible k-points) on 4 vCPUs (Intel Xeon), summing to 57 s.", "BoltzTraP2, band interpolation and Boltzmann transport (10 atoms, 6 bands, 5,611 irreducible k-points): 67 s on 32 vCPUs (AMD EPYC).", "Together these used 2.3 vCPU-hours."]}}